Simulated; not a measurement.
{"formula": "MgAuO2", "space_group": "Cmmm", "property": "Mössbauer parameters", "of": {"nucleus": "197Au"}, "method": {"name": "r²SCAN", "program": "dft", "known_error": "Those of linear gold(I) were 11 to 38% too small, and those of square-planar gold(III) up to 1.9 mm/s off, most of all where the measured one is near zero."}, "notes": ["Spin–orbit coupling is left out, which can move the gradients at and beside Au. In our tests it moved some heavy elements' by next to nothing, and Bi's in Bi₂Se₃ by over half.", "Where the asymmetry is near 1, the signs and Vzz's axis say little."], "caution": "The crystal's structure or ground state is in some doubt; see the notes after the results.", "values": {"sites": {"Au1": {"isomer_shift_mm_per_s": null, "quadrupole_splitting_mm_per_s": -2.77, "Vzz_1e21_V_per_m2": -26.1, "asymmetry": 0.01, "Vzz_axis": "along b (towards a neighbouring O)"}, "Au2": {"isomer_shift_mm_per_s": null, "quadrupole_splitting_mm_per_s": 2.19, "Vzz_1e21_V_per_m2": 17.9, "asymmetry": 0.98}}}, "structure": {"cell": {"a": 5.648, "b": 11.21, "c": 3.03}, "sites": [["Mg", "4e", 0.25, 0.25, 0], ["Au", "2c", 0.5, 0, 0.5], ["Au", "2d", 0, 0, 0.5], ["O", "4i", 0, 0.1175, 0], ["O", "4j", 0, 0.3126, 0.5]], "relaxed_in": "r²SCAN", "starting_structure": "a calculated one from the Materials Project"}, "ground_state": {"method": "r²SCAN", "program": "dft", "energy_above_hull_meV_per_atom": 66, "magnetic_order": "none"}, "notes_on_the_results": {"notes": ["The parameters are for atoms at rest. Velocities are for the γ ray of 77.3 keV. The splitting has the sign of eQVzz, for the ground level's tabulated quadrupole moment Q of +547 mb (Stone, IAEA, INDC(NDS)-0833, 2021). A site's number counts its element's sites in the structure's order.", "At Au1 the isomer shift comes out as +1.04 mm/s.", "At Au2 the isomer shift comes out as +0.94 mm/s.", "At Au2 the asymmetry is so near 1 that the quadrupole splitting and Vzz have no sign.", "By Löwdin's projections in the DFT code, Au1's d orbitals hold 9.59 electrons, and dxy + dx²−y² − (dxz + dyz)/2 − dz² is +0.34, with z along the axis of Vzz; Au2's d orbitals hold 9.02 electrons, and dxy + dx²−y² − (dxz + dyz)/2 − dz² is −0.70, with z along the axis of Vzz. These counts move charge from anions to cations, so they compare only between sites with like neighbours, and to about 0.03 electron. A positive imbalance makes Vzz more positive, but uneven p orbitals, which aren't counted, often outweigh it.", "The isomer shift is against a source in Pt, from the density at the nucleus by a straight line that is fitted to the measured shifts of 12 sites. It misses those by nearly a fifth of their range, so the shift isn't given as a value.", "The remaining notes are on the crystal's structure and ground state.", "The ground state's bands, in r²SCAN, touch or overlap only slightly, and that functional can close a real gap."]}, "run_times": {"this_property": ["r²SCAN single point with electric field gradients (8 atoms, 4,050 k-points): 52 s on 4 vCPUs (Intel Xeon).", "r²SCAN single point with electric field gradients on a coarser k-mesh as a check (8 atoms, 1,920 k-points): 31 s on 4 vCPUs (Intel Xeon).", "r²SCAN single point (8 atoms, 1,040 k-points): 24 s on 4 vCPUs (AMD EPYC).", "Together these used 7.1 vCPU-minutes."]}}